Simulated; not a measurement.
{"formula": "ZrTiV4", "space_group": "I-4m2", "property": "electric field gradients and quadrupole couplings", "method": {"name": "r²SCAN", "program": "dft", "known_error": "In our tests on 74 crystals, none a known magnet or with a U, 83 quadrupole couplings lay typically 10% from the measured ones, but small ones can be far off, and in four salts with nearly degenerate d orbitals Fe's Mössbauer splittings were mostly 1.6 to 3 times too large."}, "notes": ["The gradients are for atoms at rest. Vzz is the tensor's principal value of largest size. A coupling is the size of eQVzz/h, for the isotope's tabulated quadrupole moment Q (Stone, IAEA, INDC(NDS)-0833, 2021).", "The gradients are those of the magnetic state, whose order, uneven filling of the orbitals or slight distortion can give a site a gradient or an asymmetry that the structure's symmetry forbids. Where it makes a site's atoms differ, the largest is given. An NQR line leaves out the hyperfine field of that order, which would split it.", "The remaining notes are on the crystal's structure and ground state.", "r²SCAN can give a metal moments that are too large, or that the real one lacks, and can choose the wrong order."], "caution": "Some of these results are doubtful; see the notes after them.", "values": {"sites": {"Zr": {"Vzz_1e21_V_per_m2": 7.56, "asymmetry": 0.0, "isotope": "91Zr", "quadrupole_coupling_size_MHz": 32.2, "highest_NQR_line_MHz": 9.65}, "Ti": {"Vzz_1e21_V_per_m2": -2.47, "asymmetry": 0.0, "isotope": "49Ti", "quadrupole_coupling_size_MHz": 14.7, "highest_NQR_line_MHz": 3.16}, "V": {"Vzz_1e21_V_per_m2": -1.46, "asymmetry": 0.95, "Vzz_axis": "at right angles to c", "isotope": "51V", "quadrupole_coupling_size_MHz": 1.84, "highest_NQR_line_MHz": 0.355}}}, "structure": {"cell": {"a": 5.224, "c": 7.024}, "sites": [["Zr", "2a", 0, 0, 0], ["Ti", "2c", 0, 0.5, 0.25], ["V", "8i", 0.263, 0, 0.3879]], "relaxed_in": "r²SCAN", "starting_structure": "a calculated one from the Alexandria database"}, "ground_state": {"method": "r²SCAN", "program": "dft", "energy_above_hull_meV_per_atom": 97, "magnetic_order": "antiferromagnetic", "kind_of_order_is_decided_in_this_method": false}, "notes_on_the_results": {"notes": ["By Löwdin's projections, V's d orbitals hold 4.04 electrons, and dxy + dx²−y² − (dxz + dyz)/2 − dz² is +0.03, with z along the axis of Vzz. These counts move charge from anions to cations, so they compare only between sites with like neighbours, and to about 0.03 electron. A positive imbalance makes Vzz more positive, but uneven p orbitals, which aren't counted, often outweigh it.", "At Zr and Ti, a coarser mesh of k-points may change the gradient by up to a quarter, or by 0.04 × 10²¹ V/m² where it is small.", "Where the asymmetry is near 1, Vzz's sign and axis say little.", "The remaining notes are on the crystal's structure and ground state.", "The crystal's relaxation began in space group F-43m with 6 atoms in the primitive cell, and didn't keep that symmetry.", "The magnetic order is undecided, since the lowest states are too close to rank with confidence.", "Against the structure on which the magnetic orders were first compared, the lowest one's relaxation strains the crystal by up to 2.9% and shifts atoms by up to 0.11 Å."]}, "run_times": {"this_property": ["r²SCAN single point with electric field gradients, 2 runs (6 atoms, spin-polarised): 75 s (16×16×16 k-mesh) and 85 s (2,000 k-points) on 16 vCPUs (AMD EPYC).", "r²SCAN single point (6 atoms, 10×10×10 k-mesh, spin-polarised): 44 s on 16 vCPUs (AMD EPYC).", "Together these used 54 vCPU-minutes."]}}